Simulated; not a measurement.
{"formula": "Rh4PdPt3", "space_group": "C2/m", "property": "magnetic ground state among collinear orders", "method": {"name": "r²SCAN", "program": "dft", "known_error": "On metals with no moment on V to Ni or in an f shell in our tests, it told rightly whether a magnet has a net moment or is an antiferromagnet in 4 of 7, gave moments to 7 of 18 that have no magnetic order, and made weak magnets' moments several times too large. Its competing phases and elements may have used any of our builds. Put on one zero, their energies agreed within 0.13 meV per atom in nine of ten, but about one magnetic run in fifty ended in another state."}, "notes": ["The moments are spins alone, and a site's is that within a sphere whose radius is about 0.4 of its atom's shortest bond.", "A label such as Rh1 counts that element's sites, in the structure's order.", "The values with spin–orbit coupling rest on a further run, with no atom moved and the spins started along c. All the others leave it out."], "caution": "Some of these results are doubtful; see the notes after them.", "structure": {"cell": {"a": 8.621, "b": 3.875, "c": 7.747, "beta": 116.67}, "sites": [["Rh", "4i", 0.2496, 0, 0.3748], ["Rh", "4i", 0.25, 0, 0.8751], ["Pd", "2a", 0, 0, 0], ["Pt", "2c", 0, 0, 0.5], ["Pt", "4i", 0.4992, 0, 0.2499]], "relaxed_in": "r²SCAN", "starting_structure": "a calculated one from the Alexandria database"}, "values": {"magnetic_order": "antiferromagnetic", "kind_of_order_is_decided_in_this_method": false, "net_moment_μB_per_formula_unit": 0.0, "site_moments_μB": {"Rh1": [0.26, -0.26], "Rh2": [0.28, -0.28]}, "with_spin_orbit": {"sizes_of_spin_moments_μB": {"Rh": 0.0}}, "without_it_on_the_same_k_points": {"sizes_of_spin_moments_μB": {"Rh": 0.34}}, "list_of_orders": [{"order": "the ground state's order (spins opposed in all of the Rh1–Rh2 pairs at 3.84 Å and none at 3.87 Å)", "energy_meV_per_magnetic_atom": -0.7}, {"order": "no moments", "energy_meV_per_magnetic_atom": 0}]}, "ground_state": {"method": "r²SCAN", "program": "dft", "energy_above_hull_meV_per_atom": 39}, "notes_on_the_results": {"notes": ["By their coarse meshes of k-points, the list's energies can be several meV off.", "The magnetic order is undecided, since the lowest states are too close to rank with confidence. One of them has a net moment of 1.4 μB per formula unit, and the values are for another. Spins are parallel out to 2.74 Å, and opposed in all of the Rh1–Rh2 pairs at 3.85 Å and in all of the Rh2–Rh2 pairs at 3.85 Å. The spins form alternating (100) layers, 3.9 Å apart. Only some starts reach its moments, and DFT often gives such a metal moments that the real one lacks, so this one's may not be real.", "This is the lowest state found from 28 collinear starts. The list's distances and energies, per Rh, are from rougher runs with fewer k-points, on the structure relaxed from parallel spins. With the two compared states relaxed and with the full k-points, this state lies 0.4 meV per Rh below the state without moments.", "The moments vanish in a run with spin–orbit coupling, so the magnetic order that is given may exist only without it."]}}